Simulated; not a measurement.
{"formula": "CuTcO4Br", "space_group": "C2/m", "property": "electric field gradients and quadrupole couplings", "method": {"name": "r²SCAN+U (U = 3 eV on Cu)", "program": "dft", "known_error": "In our tests on 74 crystals, none a known magnet or with a U, 83 quadrupole couplings lay typically 10% from the measured ones, but small ones can be far off, and in four salts with nearly degenerate d orbitals Fe's Mössbauer splittings were mostly 1.6 to 3 times too large."}, "notes": ["The gradients are for atoms at rest. Vzz is the tensor's principal value of largest size. A coupling is the size of eQVzz/h, for the isotope's tabulated quadrupole moment Q (Stone, IAEA, INDC(NDS)-0833, 2021). A site's number counts its element's sites in the structure's order.", "The remaining notes are on the crystal's structure and ground state.", "r²SCAN+U puts Cu's and Ag's filled d levels too high, so such a compound's gap is typically 0.8 to 1.5 eV too narrow, and can close."], "caution": "The crystal's structure or ground state is in some doubt; see the notes after the results.", "values": {"sites": {"Cu": {"Vzz_1e21_V_per_m2": 6.29, "asymmetry": 0.4, "Vzz_axis": "towards a neighbouring O", "isotope": "63Cu", "quadrupole_coupling_size_MHz": 33.5, "highest_NQR_line_MHz": 17.2}, "Tc": {"Vzz_1e21_V_per_m2": 3.28, "asymmetry": 0.62, "isotope": "99Tc", "quadrupole_coupling_size_MHz": 10.2, "highest_NQR_line_MHz": 1.65}, "O1": {"Vzz_1e21_V_per_m2": 5.37, "asymmetry": 0.3, "isotope": "17O", "quadrupole_coupling_size_MHz": 3.33, "highest_NQR_line_MHz": 0.98}, "O2": {"Vzz_1e21_V_per_m2": 1.89, "asymmetry": 0.49, "isotope": "17O", "quadrupole_coupling_size_MHz": 1.17, "highest_NQR_line_MHz": 0.336}, "O3": {"Vzz_1e21_V_per_m2": 6.25, "asymmetry": 0.44, "isotope": "17O", "quadrupole_coupling_size_MHz": 3.87, "highest_NQR_line_MHz": 1.12}, "Br": {"Vzz_1e21_V_per_m2": 69.3, "asymmetry": 0.34, "isotope": "79Br", "quadrupole_coupling_size_MHz": 517, "highest_NQR_line_MHz": 263}}}, "structure": {"cell": {"a": 12.393, "b": 6.676, "c": 6.127, "beta": 107.67}, "sites": [["Cu", "4i", 0.1547, 0, 0.1369], ["Tc", "4i", 0.3559, 0, 0.7344], ["O", "4i", 0.2679, 0, 0.457], ["O", "4i", 0.4912, 0, 0.7331], ["O", "8j", 0.1686, 0.287, 0.1249], ["Br", "4i", 0.045, 0, 0.7304]], "relaxed_in": "r²SCAN+U (U = 3 eV on Cu)", "starting_structure": "a calculated one from the Alexandria database"}, "ground_state": {"method": "r²SCAN+U", "program": "dft", "energy_above_hull_meV_per_atom": 75, "magnetic_order": "none"}, "notes_on_the_results": {"notes": ["By Löwdin's projections, Cu's d orbitals hold 9.56 electrons, and dxy + dx²−y² − (dxz + dyz)/2 − dz² is +0.14, with z along the axis of Vzz. These counts move charge from anions to cations, so they compare only between sites with like neighbours, and to about 0.03 electron. A positive imbalance makes Vzz more positive, but uneven p orbitals, which aren't counted, often outweigh it.", "The remaining notes are on the crystal's structure and ground state.", "Started from a learned potential's guess instead, DFT relaxes the crystal into another form, with space group P-1 and 17.67 Å³ per atom, which is 37 meV per atom lower, and which the energy above the hull doesn't count."]}, "run_times": {"this_property": ["r²SCAN+U single point with electric field gradients (14 atoms, 162 k-points): 59 s on 4 vCPUs (Intel Xeon).", "r²SCAN+U single point (14 atoms, 162 k-points): 82 s on 4 vCPUs (Intel Xeon).", "Together these used 9.4 vCPU-minutes."]}}